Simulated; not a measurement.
{"film": "CuAl2", "face": "θ-CuAl₂(001)", "precursor": "Cu(dmap)2", "co_reactants": ["Al(CH3)3"], "abbreviations": {"Hdmap": "1-dimethylamino-2-propanol, C5H13NO", "dmap": "1-dimethylamino-2-propoxide, C5H12NO"}, "about": "A calculated cycle of thermal atomic layer deposition (ALD), in growth on one face of the film itself, so it says nothing of nucleation on another material. Its values are calculated, and use a measurement only where they say so. The precursor and the process may never have been tried, and volatility wasn't calculated. * marks an adsorbed species, (g) a gas and (s) a solid. Formulas show which atoms are joined, and no multiple bonds.", "caveat": "In rev-vdW-DF2's tests of this slab with Cl, CO and an adatom, a finer k-mesh than the energies' moved an energy of adsorption by up to 0.07 eV (5.8%), a wider cell (where the site was the same) by 0.02 eV (1.8%), and more held layers by 0.10 eV (8.0%), where the percentages are of those energies' mean size. The film is taken to be this form of the crystal, though it may grow in another, or be amorphous.", "series": ["Thermal ALD on θ-CuAl₂(001) with Al(CH3)3, in which the metal's precursor changes", "Thermal ALD on θ-CuAl₂(001) from Cu(dmap)2, in which the co-reactant changes", "Thermal ALD from Cu(dmap)2 and Al(CH3)3, in which the film or its face changes"], "conditions": "Cu(dmap)2 at 10 Pa for 2 s, then Al(CH3)3 at 100 Pa for 10 s, each followed by 5 s in vacuum. Single Al(CH3)3 units are in equilibrium with larger molecules, which are taken to land as such units with no barrier.", "method": {"slab": "The slab was cut from the crystal at rev-vdW-DF2's lattice (a = 6.044, c = 4.870 Å), and is 7.1 Å thick, with its lowest 55% of atoms held and Al outermost. In rev-vdW-DF2 it had the lowest surface energy of 29 endings of 9 low-index faces that aren't polar, each in its smallest cell, at chemical potentials midway between those of the film's equilibria with its two neighbouring solids.", "dft": "Plane-wave PAW DFT in our DFT code. Each adsorbed fragment and each step was calculated alone on a slab about 11 to 14 Å wide. Learned potentials proposed poses and paths, and rev-vdW-DF2 gave the structures and the adsorbates' harmonic vibrations. r²SCAN+rVV10, optB88-vdW and RPBE are single points on those. optB88-vdW is close kin to rev-vdW-DF2, so their agreement shows little. RPBE has no dispersion, and can leave a molecule unbound on those structures, which acts as a false barrier to its landing, so its kinetics means little for bulky precursors.", "network": "The steps were listed by rule: the loss of each ligand, the scissions of small fragments, chosen transfers of H and of ligands, and the ways to volatile products. A step outside that list may be faster. A metal complex or silane that any of our cycles doses is taken only in the pose in which it lands, even where a step makes it on the face. Some have a form that is lower by 0.2 to about 2 eV, so such a step can be far too slow. A larger ligand breaks down only by the one or two routes that a rough search with the learned potential PET-MAD found easiest, and takes H in one order. That choice matters: for one Ru precursor, adding other cycles' carbon fragments cut the growth 7 to 600 times, and the precursor's own deposition thousands of times. The co-reactant by itself runs on all this cycle's steps, which depend on the precursor's ligands, so its own deposit, and whether growth counts as self-limited, can differ greatly between cycles on one face.", "rates": "Harmonic transition-state theory, on the adsorbates' own modes less a saddle's lowest, with those under 50 cm⁻¹ raised to that, and ideal gases with their full entropy. There's no tunnelling, and equivalent paths count once. Diffusion and a molecule's landing in its adsorbed state are assumed to have no barrier. An atom joins or leaves a solid, with no barrier, as a bare adatom. On a flat face a lone one usually lies well above the solid, so the last ligand may leave more easily at a real step or island. A metal atom can also do so with one of the face's O, as at a kink, and in a further run with one halogen. Either can give etching, which may or may not be real. Where DFT's layers of a compound film's own elements, or of Al or Zn, gather into islands, atoms also pass straight between those and the solids, which can speed etching as well as growth, though a step's values are a lone adatom's. Other atoms first have to leave theirs.", "simulation": "Our own mean-field rate equations, with 15 sites a nm² and nothing fitted to measurements, ran from the clean face for up to 100 cycles. Residues can go on building up for thousands, so even a growth that isn't marked as still changing may later fall, or stop. By-products never return, one with a metal, Si or B but no C or H leaves no faster than its vapour pressure in that functional allows (where it isn't also a reactant, and the calculated solids and 100 Pa of O2 can make it up; RPBE's is often many powers of ten above the others', and can give false etching), and the face keeps its structure. In a cycle, residues stay on top and block the face, and a solid that their chemical potentials favour is only noted. The precursor was also run by itself, on the steps that all its cycles on this face share, and once more with its metal's carbides, nitrides, oxides and phosphides free to grow and one atomic layer of the film within reach. Any carbon of its own can also become graphite, with no barrier, in a third such run, and in no other. In those three its own O, and its N except on a nitride, are crowded as its other fragments are. No other solid has a surface of its own, so the model can miss the growth of an oxide that ends a real window. The cycles ended sooner only where they repeated exactly, or were very slow to integrate. Any others are marked as still changing if their deposit varied by over 5% plus 0.005 atoms a nm² in the last 30, unless they swing. A swing's mean can depend on the time steps. The metal and each calculated compound of the film's two elements can grow, with no barrier to nucleation or to mixing, though a bare metal atom reaches a compound only through its pure solid, and one atomic layer of the earlier film can react in each cycle, or in the whole of a reactant's run by itself. Many windows rest on that depth. Bare foreign adatoms that are under 1e-20 a site name no solid, unless the face also holds islands of them, or bare carbon chains.", "crowding": "A fragment's binding weakens as in DFT's layers of it, or of one with the same two or more atoms other than H, and steeply beyond the densest, which a small cell can make too sharp for a large ligand. Any other, and NH3, is raised by the layer's spreading pressure times its van der Waals footprint, and if it's volatile by at most its binding. Any attraction in DFT's layers is left out, unless single atoms gather into islands. A gas with a calculated vapour pressure counts as volatile above 1e-4 Pa, a sharp switch that can itself start or stop the growth. Only this cycle's own layers lend their curves, so another cycle on this face may crowd the same fragment differently. A molecule that may lie on top of the layer takes almost no room, so one that evaporates slowly can pile up past a layer. A metal complex's saddle is raised as its reactants are, and any other by the mean of its two sides. There are no hydrogen bonds between unlike species, so NH3 and H2O are hindered too much. In 5678 of our rev-vdW-DF2 calculations of a fragment or a saddle in a layer of another, made after this rule was chosen, the mean rise was 0.52 eV, and 0.80 eV by this rule, whose mean error was 0.50 eV (77% of the rises' mean size). 40% of those layers were of O, CO, Cl or F, and 75% on pure metals. A full layer can jam, since a step's products need their whole size in it, which can give a false lack of growth. Growth can be very sensitive to those sizes: making one residue 7% smaller cut one cycle's a hundredfold, and giving fragments that differ only in H their own sizes, in place of one, moved some onsets by over 200 K, in several functionals alike. The model also assumes that H crowds only H, that bare metal atoms crowd only each other, that a co-reactant's own O, N, halogen, Si, B, Al or Zn species crowd only each other (but for O beside a halide or oxide precursor), and that all the rest crowd each other. In DFT's layers those groups do crowd each other. The assumption stands in for a real layer's defects and for reactions on top of it, so the groups' amounts can add up to more than a real face holds. One further run has a single group. Where a layer was calculated in two cells, and its lone fragment binds more strongly in the wider one than in the narrower, that gain is left out, as is any smaller repulsion."}, "checks_against_measurements": ["This model missed our pass mark against published processes (70% of each outcome right, and temperatures within 50 K, better than guessing their median and 75% in order). So did an earlier version, whose cases guided its changes. It ran at its own doses, on flat faces, and is fitted to no case, but wasn't built blind to any. Growth counted, self-limited or not, at any temperature that the paper tried, unless one foreign solid stayed favoured. The figures are rev-vdW-DF2's. Its new cases are too few for a pass. Of 6 processes that grew the metal, it grew it in 3, but all of those are just old cases with one more dose. In 6 that grew an oxide or a nitride, it grew no metal, but nothing else either. For 7 precursors, its temperatures of decomposition were a mean 219 K from the published ones (42% of the absolute temperature; +162 K with its sign), or 120 K (23%; +40 K) if their carbon can become graphite, against 85 K for guessing their median. Many of the published ones are only upper bounds, and one is disputed. On the old cases, which are no test of the changes, it grew the metal in 19 of the 24 that did (RPBE in 4, and rev-vdW-DF2 in 2 if every adsorbate crowds every other), and wrongly in 3 of the 11 that didn't. It was off by 78 K (16%; +58 K) in 18 lowest reported temperatures of growth, against 47 K for guessing, and by 267 K (50%; +255 K) in 8 of decomposition, or 126 K (24%; +37 K) with graphite, against 86 K. Temperatures outside 50 to 650 °C count as those ends, and without graphite 9 of the 15 precursors didn't decompose below 650 °C. Most of the processes that grew the metal burn the ligands of Ru, Rh or Ir, and none confirms the model's growth from a chloride, or of a silicide or an aluminide.", "Against the tabulated enthalpies of 26 whole reactions of 12 precursors (halides, carbonyls and RuO₄), for each molecule of precursor, the mean absolute error was 1.57 eV (47% of the mean size) in rev-vdW-DF2, 1.59 (47%) in r²SCAN+rVV10, 1.94 (57%) in optB88-vdW and 1.76 (52%) in RPBE. Every one was too far uphill in every method, so the methods' spread doesn't show this error. VASP repeated three of them in all but RPBE, and was a further 0.05 to 0.36 eV uphill (2% to 13% of the error). In rev-vdW-DF2, 93 differences between them of over 0.3 eV (5.1 on average) were 15% off, and 95% had the right sign. So rev-vdW-DF2 missed our pass mark (0.5 eV and 15%). For 3 that burn two precursors' ligands, the mean absolute error was 5.53 eV (8.9% of the mean size) in rev-vdW-DF2, 4.46 (7.1%) in r²SCAN+rVV10, 5.67 (9.1%) in optB88-vdW and 4.88 (7.8%) in RPBE. So rev-vdW-DF2 missed our pass mark (the same).", "Against 15 barriers of small molecules on Ru, Rh, Ir and NiAl, derived from measurements (three are those of functionals that match molecular beams, one of them RPBE), the mean absolute error was 0.41 eV (46% of the mean size) in rev-vdW-DF2, 0.50 (55%) in r²SCAN+rVV10, 0.35 (39%) in optB88-vdW and 0.16 (18%) in RPBE. On average rev-vdW-DF2 put the 7 from the gas 0.56 eV (77%) too low, the 5 splittings on the surface 0.29 eV (31%) too low and the 3 recombinations 0.28 eV (22%) too high. In rev-vdW-DF2, 29 differences between them of over 0.2 eV (0.87 on average) were 58% off, and 86% had the right sign. So rev-vdW-DF2 missed our pass mark (0.2 eV and 25%, with differences under 50% off and 85% right in sign). RPBE met it. Trends between faces are barely tested. No measured case had a halogen, a precursor or a large ligand, or was on Mo or a silicide.", "Against 9 binding energies of H, O and small molecules on Ru, Rh and Ir, derived from measurements, the mean absolute error was 0.33 eV (29% of the mean size) in rev-vdW-DF2, 0.49 (43%) in r²SCAN+rVV10, 0.33 (29%) in optB88-vdW and 0.29 (25%) in RPBE. In rev-vdW-DF2, all of them were too strong. RPBE's error is mostly that of NH₃ and two alkanes, which it binds too weakly or not at all. In rev-vdW-DF2, 7 differences between them of over 0.2 eV (0.61 on average) were 25% off, and 100% had the right sign. So rev-vdW-DF2 missed our pass mark (0.2 eV and 25%, with differences under 50% off and 85% right in sign). Trends between faces are barely tested. No measured case had a halogen, a precursor or a large ligand, or was on Mo or a compound."], "this_network": {"fragments": 85, "steps": {"with a saddle": 134, "dropped, since a fragment of theirs falls apart by itself": 1}, "layers": 20}, "how_steps_are_given": "Each functional's list is the reaction energy and the barrier (electronic, in eV), and log10 of the rate constant per second at 200, 300 and 400 °C. All are for the bare face, and count from reactants that lie apart, so crowding changes them. A rate is the constant times each reactant's coverage, and a landing's is for one site at its dose's pressure. The bonds and the prefactor are rev-vdW-DF2's, and the prefactor goes with the electronic barrier at 300 °C. The lists of fastest steps rank only scissions, chosen transfers and desorption, and not additions or most other reverse steps, which may be faster.", "cycle": {"simulation": "rev-vdW-DF2's at 300 °C", "outcome": "self-limited growth, off the film's composition, with solid Al2O3 favoured", "its last cycle's balance for each Cu atom, to two figures, without traces but with side reactions, which an endless supply of gas can make huge": "Cu(dmap)2(g) + 2.4 Al(CH3)3(g) → 0.1 Cu9Al4(s) + 0.026 Cu3Al(s) + 2 Al(dmap)(CH3)2(g) + 3.3 CH3(g)", "route": "One closed route along that cycle's net flows, for one unit of Cu9Al4. Others run beside it, so its net reaction needn't be the balance.", "net": {"reaction": "9 Cu(dmap)2(g) + 22 Al(CH3)3(g) → Cu9Al4(s) + 18 Al(dmap)(CH3)2(g) + 30 CH3(g)", "electronic energy, and free energy at 200, 300 and 400 °C with each gas at 1 bar, in eV": {"rev-vdW-DF2": [7.93, -2.87, -4.72, -6.56], "r²SCAN+rVV10": [1.8, -9.0, -10.86, -12.69], "optB88-vdW": [7.3, -3.5, -5.36, -7.19], "RPBE": [8.76, -2.04, -3.89, -5.73]}, "agreement": "The functionals agree on the sign at 300 °C, where they differ by up to 6.97 eV, or 112% of its mean size.", "by_other_methods": {"about": "Enthalpy at 298 K, partly from measurement. The gases and the solid's free atoms are in each method, in Gaussians, with rev-vdW-DF2's vibrations. The atoms condense by their elements' measured enthalpies of sublimation (CRC Handbook, 2000), and a compound forms from its elements in rev-vdW-DF2. It has no spin–orbit coupling, whose lowering of a heavy atom would put deposition further downhill. No rate or simulation uses it. Against the tabulated enthalpies of 12 reductions of gaseous halides and oxides by H₂, the mean absolute error was 0.46 eV (20% of the mean size) in ωB97M-V, 0.55 (23%) in ωB97M(2) and 0.35 (15%) in CCSD(T). So ωB97M-V missed our pass mark (0.5 eV and 15%). On the 26 reactions by which the slabs' methods were checked, the mean absolute error was 0.72 eV (21% of the mean size) in ωB97M-V, 0.85 (25%) in ωB97M(2) and 0.32 (9.4%) in CCSD(T). On the 3 that burn ligands, the mean absolute error was 1.68 eV (2.7% of the mean size) in ωB97M-V, 1.68 (2.7%) in ωB97M(2) and 0.32 (2.1%) in CCSD(T) (on the 1 that gave a value). No scored case had Rh or Ir.", "enthalpy_at_25_°C_eV": {"ωB97M-V": 6.44, "ωB97M(2)": 6.73}}}, "doses": [{"dose": "Cu(dmap)2", "sum": "9/2 Cu9Al4(s) + 9 Cu(dmap)2(g) → 18 Al(dmap)* + 99/2 Cu*", "steps": [{"step": "Cu(dmap)2(g) → Cu(dmap)2*", "times": "9", "rev-vdW-DF2": [-4.84, 0.0, 3.7, 3.7, 3.6], "r²SCAN+rVV10": [-5.05, 0.0, 3.7, 3.7, 3.6], "optB88-vdW": [-5.02, 0.0, 3.7, 3.7, 3.6], "RPBE": [-2.65, 0.0, 3.7, 3.7, 3.6]}, {"step": "Cu(dmap)2* → Cu(dmap)* + dmap*", "times": "9", "rev-vdW-DF2": [-0.98, 0.18, 10.7, 11.0, 11.2], "r²SCAN+rVV10": [-1.18, 0.24, 10.1, 10.5, 10.8], "optB88-vdW": [-0.94, 0.15, 11.0, 11.3, 11.5], "RPBE": [-1.08, 0.06, 12.0, 12.1, 12.2], "bonds_at_the_saddle": "Cu–O 3.23 Å", "log10_prefactor": 12.6}, {"step": "Cu(dmap)* → Cu* + dmap*", "times": "9", "rev-vdW-DF2": [-0.16, 0.44, 8.3, 9.0, 9.6], "r²SCAN+rVV10": [-0.23, 0.41, 8.6, 9.3, 9.8], "optB88-vdW": [-0.22, 0.37, 9.0, 9.6, 10.1], "RPBE": [-0.05, 0.42, 8.4, 9.2, 9.7], "bonds_at_the_saddle": "Cu–N 3.15 Å", "log10_prefactor": 12.9}, {"step": "1/4 Cu9Al4(s) → 9/4 Cu(s) + Al*", "times": "18", "reaction_energy_eV": {"rev-vdW-DF2": 0.75, "r²SCAN+rVV10": 0.91, "optB88-vdW": 0.67, "RPBE": 0.72}}, {"step": "Al* + dmap* → Al(dmap)*", "times": "18", "note": "Its top is the highest of several saddles.", "rev-vdW-DF2": [0.23, -0.7, 1.7, 3.4], "r²SCAN+rVV10": [0.33, 1.41, -2.1, 0.5, 2.4], "optB88-vdW": [0.24, 1.3, -0.9, 1.5, 3.2], "RPBE": [0.02, 1.14, 0.8, 2.9, 4.4], "bonds_at_the_saddle": "Al–N 2.15 Å", "log10_prefactor": 12.9}, {"step": "Cu(s) → Cu*", "times": "81/2", "reaction_energy_eV": {"rev-vdW-DF2": 0.4, "r²SCAN+rVV10": 0.4, "optB88-vdW": 0.36, "RPBE": 0.32}}]}, {"dose": "Al(CH3)3", "sum": "18 Al(dmap)* + 22 Al(CH3)3(g) + 99/2 Cu* → 11/2 Cu9Al4(s) + 18 Al(dmap)(CH3)2(g) + 30 CH3(g)", "steps": [{"step": "Al(CH3)3(g) → Al(CH3)3*", "times": "22", "rev-vdW-DF2": [-0.98, 0.0, 5.0, 4.9, 4.9], "r²SCAN+rVV10": [-1.14, 0.0, 5.0, 4.9, 4.9], "optB88-vdW": [-1.03, 0.0, 5.0, 4.9, 4.9], "RPBE": [-0.21, 0.0, 2.3, 2.1, 2.0]}, {"step": "Al(CH3)3* → Al(CH3)2* + CH3*", "times": "22", "rev-vdW-DF2": [-0.06, 0.16, 9.7, 10.0, 10.2], "r²SCAN+rVV10": [-0.05, 0.1, 10.4, 10.6, 10.7], "optB88-vdW": [-0.02, 0.23, 9.0, 9.4, 9.7], "RPBE": [-0.09, 0.29, 8.4, 8.9, 9.3], "bonds_at_the_saddle": "Al–C 2.66 Å", "log10_prefactor": 11.5}, {"step": "Al(CH3)2* → Al(CH3)* + CH3*", "times": "22", "rev-vdW-DF2": [-0.16, 0.08, 12.0, 12.1, 12.2], "r²SCAN+rVV10": [-0.07, 0.15, 11.3, 11.6, 11.8], "optB88-vdW": [-0.19, 0.06, 12.2, 12.3, 12.4], "RPBE": [-0.34, 0.05, 12.3, 12.4, 12.5], "bonds_at_the_saddle": "Al–C 2.68 Å", "log10_prefactor": 12.8}, {"step": "Al(CH3)* → Al* + CH3*", "times": "22", "rev-vdW-DF2": [-0.18, 0.32, 8.5, 9.1, 9.4], "r²SCAN+rVV10": [-0.04, 0.44, 7.2, 8.0, 8.5], "optB88-vdW": [-0.23, 0.31, 8.6, 9.1, 9.5], "RPBE": [-0.16, 0.45, 7.1, 7.9, 8.5], "bonds_at_the_saddle": "Al–C 2.38 Å", "log10_prefactor": 11.9}, {"step": "Al(dmap)* + CH3* → Al(dmap)(CH3)*", "times": "18", "rev-vdW-DF2": [-0.27, 0.24, 9.0, 9.4, 9.7], "r²SCAN+rVV10": [-0.3, 0.17, 9.7, 10.0, 10.2], "optB88-vdW": [-0.32, 0.26, 8.8, 9.2, 9.6], "RPBE": [-0.21, 0.48, 6.4, 7.3, 7.9], "bonds_at_the_saddle": "Al–C 2.52 Å", "log10_prefactor": 11.5}, {"step": "Al(dmap)(CH3)* + CH3* → Al(dmap)(CH3)2*", "times": "18", "rev-vdW-DF2": [0.09, 0.42, 6.5, 7.3, 7.8], "r²SCAN+rVV10": [-0.01, 0.29, 7.8, 8.4, 8.7], "optB88-vdW": [0.1, 0.49, 5.7, 6.6, 7.3], "RPBE": [0.42, 0.88, 1.6, 3.2, 4.3], "bonds_at_the_saddle": "Al–C 2.67 Å", "log10_prefactor": 11.0}, {"step": "Al(dmap)(CH3)2* → Al(dmap)(CH3)2(g)", "times": "18", "rev-vdW-DF2": [1.66, 1.66, 1.8, 4.7, 6.7], "r²SCAN+rVV10": [1.79, 1.79, 0.4, 3.6, 5.7], "optB88-vdW": [1.77, 1.77, 0.6, 3.7, 5.9], "RPBE": [0.19, 0.19, 13.0, 13.1, 13.1], "log10_prefactor": 19.3}, {"step": "CH3* → CH3(g)", "times": "30", "rev-vdW-DF2": [2.27, 2.27, -7.6, -3.6, -0.8], "r²SCAN+rVV10": [2.11, 2.11, -5.8, -2.1, 0.4], "optB88-vdW": [2.3, 2.3, -7.8, -3.8, -1.0], "RPBE": [1.95, 1.95, -4.1, -0.8, 1.6], "log10_prefactor": 16.4}, {"step": "Cu* → Cu(s)", "times": "99/2", "reaction_energy_eV": {"rev-vdW-DF2": -0.4, "r²SCAN+rVV10": -0.4, "optB88-vdW": -0.36, "RPBE": -0.32}}, {"step": "9/4 Cu(s) + Al* → 1/4 Cu9Al4(s)", "times": "22", "reaction_energy_eV": {"rev-vdW-DF2": -0.75, "r²SCAN+rVV10": -0.91, "optB88-vdW": -0.67, "RPBE": -0.72}}]}]}, "competing_reactions": {"fastest_steps_of_each_reactant_and_ligand": {"Cu(dmap)2*": [{"step": "Cu(dmap)2* → Cu(dmap)* + dmap*", "values": "as above"}, {"step": "Cu(dmap)2* → Cu(CH3N(CH3)CH2C(CH3)O)(dmap)* + H*", "rev-vdW-DF2": [0.27, 1.51, 0.1, 2.6, 4.3], "r²SCAN+rVV10": [0.46, 1.81, -3.1, -0.1, 2.0], "optB88-vdW": [0.16, 1.43, 0.9, 3.2, 4.9], "RPBE": [0.36, 1.34, 1.8, 4.0, 5.5], "bonds_at_the_saddle": "C–H 1.97 Å", "log10_prefactor": 15.8}, {"step": "Cu(dmap)2* + H* → Cu(dmap)* + Hdmap*", "rev-vdW-DF2": [0.29, -0.3, 2.1, 3.7], "r²SCAN+rVV10": [0.24, 1.25, 0.0, 2.3, 3.9], "optB88-vdW": [0.46, 1.43, -1.9, 0.7, 2.6], "RPBE": [0.0, 1.27, -0.1, 2.2, 3.8], "bonds_at_the_saddle": "Cu–O 2.75 Å, O–H 1.23 Å", "log10_prefactor": 13.3}, {"step": "Cu(dmap)2* → Cu(dmap)2(g)", "rev-vdW-DF2": [4.84, 4.84, -31.0, -22.2, -16.0], "r²SCAN+rVV10": [5.05, 5.05, -33.2, -24.0, -17.6], "optB88-vdW": [5.02, 5.02, -32.8, -23.7, -17.3], "RPBE": [2.65, 2.65, -7.6, -2.9, 0.4], "log10_prefactor": 20.4}], "Al(CH3)3*": [{"step": "Al(CH3)3* → Al(CH3)2* + CH3*", "values": "as above"}, {"step": "Al(CH3)3* → Al(CH3)3(g)", "rev-vdW-DF2": [0.98, 0.98, 7.4, 9.1, 10.2], "r²SCAN+rVV10": [1.14, 1.14, 5.8, 7.7, 9.1], "optB88-vdW": [1.03, 1.03, 6.9, 8.7, 9.9], "RPBE": [0.21, 0.21, 13.0, 13.1, 13.1], "log10_prefactor": 17.7}], "dmap*": [{"step": "dmap* → CH3CHCH2N(CH3)CH3* + O*", "rev-vdW-DF2": [-1.3, 1.02, 3.7, 5.5, 6.7], "r²SCAN+rVV10": [-1.19, 1.15, 2.4, 4.4, 5.8], "optB88-vdW": [-1.41, 0.94, 4.5, 6.2, 7.3], "RPBE": [-1.37, 1.02, 3.8, 5.5, 6.8], "bonds_at_the_saddle": "C–O 2.05 Å", "log10_prefactor": 14.4}, {"step": "dmap* → CH3N(CH3)CH2CH(CH2)O* + H*", "rev-vdW-DF2": [0.26, 1.63, -2.4, 0.3, 2.2], "r²SCAN+rVV10": [0.37, 1.64, -2.5, 0.2, 2.1], "optB88-vdW": [0.15, 1.68, -2.9, -0.1, 1.9], "RPBE": [0.32, 1.72, -3.4, -0.5, 1.5], "bonds_at_the_saddle": "C–H 1.62 Å", "log10_prefactor": 14.6}, {"step": "dmap* → CH3N(CH3)CH2C(CH3)O* + H*", "rev-vdW-DF2": [0.34, 1.79, -4.1, -1.1, 1.0], "r²SCAN+rVV10": [0.48, 1.96, -5.9, -2.6, -0.2], "optB88-vdW": [0.25, 1.78, -4.0, -1.0, 1.1], "RPBE": [0.44, 1.78, -4.0, -1.0, 1.1], "bonds_at_the_saddle": "C–H 2.15 Å", "log10_prefactor": 14.6}], "CH3*": [{"step": "CH3* → CH2* + H*", "rev-vdW-DF2": [-0.02, 1.47, -2.2, 0.3, 2.0], "r²SCAN+rVV10": [-0.15, 1.42, -1.6, 0.7, 2.4], "optB88-vdW": [-0.06, 1.52, -2.7, -0.1, 1.7], "RPBE": [0.11, 1.64, -4.0, -1.2, 0.8], "bonds_at_the_saddle": "C–H 1.74 Å", "log10_prefactor": 13.2}, {"step": "CH3* → CH3(g)", "values": "as above"}]}, "the_precursor_alone": {"about": "One dose and purge of the precursor on the clean face at 400 °C, in rev-vdW-DF2's simulation.", "gases_given_off_less_taken_up_per_nm2": {"Cu(dmap)2(g)": -9.0, "CH3CHCH2(g)": 9.0, "CH3NCH2(g)": 8.7, "H2(g)": 6.9, "CH3CHCHN(CH3)CH3(g)": 4.6, "Hdmap(g)": 1.0, "CH3N(CH3)CH2CHCH2(g)": 0.54}, "left_on_each_nm2": {"O*": 14, "Al(dmap)*": 2.5, "Al*": 0.58, "Cu*": 0.22, "N*": 0.07}, "one_of_its_routes": "11/7 CuAl2(s) + Cu(dmap)2(g) → 2/7 Cu9Al4(s) + 2 Al(dmap)*", "steps": [{"step": "Cu(dmap)2(g) → Cu(dmap)2*", "values": "as above"}, {"step": "Cu(dmap)2* → Cu(dmap)* + dmap*", "values": "as above"}, {"step": "Cu(dmap)* → Cu* + dmap*", "values": "as above"}, {"step": "Cu* → Cu(s)", "values": "as above"}, {"step": "9/14 CuAl2(s) → 1/14 Cu9Al4(s) + Al*", "times": "1.062", "reaction_energy_eV": {"rev-vdW-DF2": 0.19, "r²SCAN+rVV10": 0.25, "optB88-vdW": 0.14, "RPBE": 0.15}}, {"step": "Al* + dmap* → Al(dmap)*", "times": "2", "values": "as above"}, {"step": "9/4 Cu(s) + Al* → 1/4 Cu9Al4(s)", "times": "4/9", "values": "as above"}, {"step": "2 CuAl2(s) → Cu2Al3(s) + Al*", "times": "4/9", "reaction_energy_eV": {"rev-vdW-DF2": 0.22, "r²SCAN+rVV10": 0.17, "optB88-vdW": 0.11, "RPBE": 0.2}}, {"step": "9/19 Cu2Al3(s) → 2/19 Cu9Al4(s) + Al*", "times": "0.9383", "reaction_energy_eV": {"rev-vdW-DF2": 0.17, "r²SCAN+rVV10": 0.29, "optB88-vdW": 0.15, "RPBE": 0.12}}]}, "by_thermodynamics": {"about": "Each reactant's most favourable overall reaction by itself or with the film, whatever its rate, among the calculated solids and this network's gases, by rev-vdW-DF2's free energy at 300 °C.", "Cu(dmap)2": {"reaction": "53/3 CuAl2(s) + Cu(dmap)2(g) → 2/3 Al2O3(s) + 10/3 Al4C3(s) + 56/3 CuAl(s) + 2 AlN(s) + 12 H2(g)", "electronic energy, and free energy at 200, 300 and 400 °C with each gas at 1 bar, in eV": {"rev-vdW-DF2": [-14.65, -22.4, -23.42, -24.47], "r²SCAN+rVV10": [-16.7, -24.45, -25.47, -26.52], "optB88-vdW": [-17.44, -25.18, -26.21, -27.25], "RPBE": [-9.52, -17.27, -18.29, -19.34]}, "agreement": "The functionals agree on the sign at 300 °C, where they differ by up to 7.92 eV, or 34% of its mean size."}, "Al(CH3)3": {"reaction": "3 CuAl2(s) + Al(CH3)3(g) → Al4C3(s) + 3 CuAl(s) + 9/2 H2(g)", "electronic energy, and free energy at 200, 300 and 400 °C with each gas at 1 bar, in eV": {"rev-vdW-DF2": [-0.13, -2.18, -2.44, -2.7], "r²SCAN+rVV10": [-0.29, -2.34, -2.6, -2.87], "optB88-vdW": [-0.52, -2.57, -2.83, -3.1], "RPBE": [1.31, -0.74, -1.0, -1.27]}, "agreement": "The functionals agree on the sign at 300 °C, where they differ by up to 1.83 eV, or 83% of its mean size."}}, "decomposition_in_the_gas": {"method": "Single points in Gaussian bases in our DFT code, on PBE0-D3(BJ) structures, for the single steps that a search with the learned potential OrbMol-v2 found likeliest. Saddles have transition-state theory's rates, and bonds that break without one a ceiling, from rejoining at every collision. The rates are for 10 Pa of the vapour in 100 Pa of N2, and are forward ones alone, so less is lost where the products rejoin. Surfaces, chains and routes of several steps aren't counted, and can be far faster. Against 5 measured rates of silanes' and aluminium alkyls' eliminations at high pressure, the rates were off by a mean factor of 18.1 in ωB97M-V, 19.8 in PBE0-D3(BJ) and 86.0 in r²SCAN-D4. As free-energy barriers, in ωB97M-V, 8 differences between them of over 0.2 eV (0.68 on average) were 29% off, and 100% had the right sign. So ωB97M-V missed our pass mark (tenfold, with differences under 50% off and 85% right in sign). No transition metal's rate was checked, nor the slowing at low pressure. These rates aren't in the simulation.", "Cu(dmap)2": {"fastest_at_400_°C": "Cu(dmap)2 → CuH(dmap) + CH3N(CH3)CH2C(CH3)O", "log10 of the calculated channels' forward rate per second at 200, 300 and 400 °C": {"ωB97M-V": [-3.4, -0.4, 1.7], "PBE0-D3(BJ)": [-2.5, 0.4, 2.4], "r²SCAN-D4": [-1.3, 1.3, 3.2], "ωB97M(2)": [-3.2, -0.2, 1.9]}}, "Al(CH3)3": {"fastest_at_400_°C": "Al(CH3)3 → Al(CH3)2 + CH3", "log10 of a ceiling on the calculated channels' forward rate per second at 200, 300 and 400 °C": {"ωB97M-V": [-21.6, -14.8, -9.9], "PBE0-D3(BJ)": [-18.9, -12.6, -8.1], "r²SCAN-D4": [-17.6, -11.4, -7.1], "ωB97M(2)": [-21.1, -14.3, -9.6], "CCSD(T)": [-20.3, -13.7, -9.0]}}}}, "simulated_growth": {"about": "Simulated every 25 °C. Growth is the metal's atoms a nm² in the last cycle, and counts from 0.15. It's unlimited, as in chemical vapour deposition, if it's over 30 or if a dose of the precursor by itself still deposits over a quarter as much after 200 to 1,900 s of it, on the shared steps, which lack any traps or routes that this cycle's add. That deposit may then still be changing, by tenfold or more. What one reactant deposits otherwise is named at about that share, and etching is a net loss of the metal. Such rates assume an endless supply of gas. Self-limited growth needn't be saturated, since the cycle may clear the residues that stop a reactant by itself. A window is where growth is self-limited, the metal's share of the deposit is within 9 at.% of the film's, the precursor doesn't go on depositing with its residues, and no foreign solid is named. One is named only if it's favoured at the end of every dose (in unlimited growth, of the precursor's), among the elements and the incomplete set of compounds, nearly all binary, that were calculated. The face also has to hold over one atom a nm² of each of its foreign elements, even if only in whole ligands, so a solid may be favoured within a window too. Of several, the one that gains most for each of its atoms is named, though another may be more stable. All four functionals put every checked deposition from a halide, a carbonyl or RuO4 too far uphill, by about half of its enthalpy's mean size, so a lack of growth, or etching, may be false even where they agree.", "doubt": "As the precursor lands, a ligand already lets go of much of its hold on the metal, so its binding includes that, and its first barriers aren't those of the whole molecule. Whether a search finds such a form is partly chance, and can make similar precursors' binding differ by over 2 eV. The precursor's carbon has no sink in the model's main runs, so any that stays shuts the face, and limits the growth by assumption. A lack of deposition by the precursor alone, or a window's upper end, is therefore no sign that it's stable. In the other limit, if its carbon can also become graphite with no barrier, which may be too easy, the precursor alone still stops up to 650 °C in rev-vdW-DF2. Other residues, or fragments that don't reach bare C, can still shut the face, so that is no sign of stability either. Near or below the simulated amounts of Cu*, dmap* and O*, DFT's layers rebuild the face or react, so their saturation is unsure, and a real face may go on reacting.", "rev-vdW-DF2": {"outcomes": {"50 to 125 °C": "no growth of CuAl2, with solid Al2O3 favoured", "150 to 225 °C": "no growth of CuAl2, with solid C favoured", "250 °C": "self-limited growth, off the film's composition", "275 °C": "no growth of CuAl2, with solid C favoured", "300 °C": "self-limited growth, off the film's composition, with solid Al2O3 favoured", "325 to 375 °C": "growth, off the film's composition, with solid Al2O3 favoured; the co-reactant by itself, from the clean face, goes on depositing its own metal", "400 °C": "growth, with solid Al2O3 favoured; the co-reactant by itself, from the clean face, goes on depositing its own metal", "425 to 450 °C": "growth, off the film's composition, with solid Al2O3 favoured; the co-reactant by itself, from the clean face, goes on depositing its own metal", "475 to 575 °C": "the cycles deposit an excess of the co-reactant's metal, off the film's composition, with solid AlN favoured; the co-reactant by itself, from the clean face, goes on depositing its own metal", "600 to 650 °C": "the cycles deposit an excess of the co-reactant's metal, off the film's composition, with solid Al2O3 favoured; the co-reactant by itself, from the clean face, goes on depositing its own metal"}, "°C": [100, 150, 200, 250, 300, 350, 400], "Cu in a cycle": [0, 0.016, 0.038, 0.37, 0.85, 1.2, 1.2], "Al in a cycle": [0, 0, 0, 0.018, 0.37, 0.67, 3.0], "Cu from the precursor alone, with no sink for its carbon": [0, 0.007, 0.014, 0, 0, 0, 0], "Cu from the precursor alone, if its residues can form solids, and its carbon graphite, with no barrier": [0, 0.007, 0.014, 0, 0, 0, 0], "atoms from Al(CH3)3 alone, in one dose after a long exposure of the clean face": [0, 0, 0, 0, 0.11, 1.3, 11], "still_changing_in_the_last_cycle": "325, 525 and 575 °C", "earlier_cycles_that_did_grow_where_the_last_doesn't,_if_ten_or_more": {"175 °C": 12, "200 °C": 14}, "where_the_layer_swings_from_cycle_to_cycle_so_that_the_last_ones'_mean_is_given": "600 to 625 °C", "C left in broken ligands by its first dose": [0, 5.3, 3.6, 0, 0, 0.0098, 0.013], "at_225_°C_where_the_cycles_give_no_growth": {"left_on_each_nm2": {"O*": 13, "Cu*": 6.1, "Al(dmap)*": 2.5, "CH2*": 0.4}, "most_limiting_step": "The face is still slowly filling with O, of which the doses remove less than they bring."}}, "r²SCAN+rVV10": {"outcomes": {"50 to 175 °C": "no growth of CuAl2, with solid Al2O3 favoured", "200 °C": "self-limited growth, off the film's composition, with solid C favoured", "225 to 250 °C": "self-limited growth, off the film's composition, with solid C favoured; a dose converts or removes nearly all of the main solid within reach, so the amounts may depend on that assumed depth", "275 °C": "self-limited growth, off the film's composition, with solid Al2O3 favoured; a dose converts or removes nearly all of the main solid within reach, so the amounts may depend on that assumed depth", "300 °C": "no growth of CuAl2, with solid Al2O3 favoured; the co-reactant by itself, from the clean face, goes on depositing its own metal", "325 °C": "no growth of CuAl2, with solid C favoured; the co-reactant by itself, from the clean face, goes on depositing its own metal", "350 °C": "no growth of CuAl2, with solid Al2O3 favoured; the co-reactant by itself, from the clean face, goes on depositing its own metal", "375 to 475 °C": "the cycles deposit an excess of the co-reactant's metal, with solid Al2O3 favoured; the co-reactant by itself, from the clean face, goes on depositing its own metal", "500 °C": "no growth of CuAl2, with solid C favoured; the co-reactant by itself, from the clean face, goes on depositing its own metal", "525 to 550 °C": "the cycles deposit an excess of the co-reactant's metal, with solid Al2O3 favoured; the co-reactant by itself, from the clean face, goes on depositing its own metal", "575 to 650 °C": "the cycles deposit an excess of the co-reactant's metal, off the film's composition, with solid AlN favoured; the co-reactant by itself, from the clean face, goes on depositing its own metal"}, "°C": [100, 150, 200, 250, 300, 350, 400], "Cu in a cycle": [0, 0.011, 0.92, 1.2, 0, 0, 0], "Al in a cycle": [0, 0, 0.12, 0.57, 0, 0, 67], "Cu from the precursor alone, with no sink for its carbon": [0, 0.0062, 0.023, 0, 0, 0, 0], "Cu from the precursor alone, if its residues can form solids, and its carbon graphite, with no barrier": [0, 0.0062, 0.023, 0, 0, 0, 0], "atoms from Al(CH3)3 alone, in one dose after a long exposure of the clean face": [0, 0.0055, 0, 0.042, 0.79, 9.0, 72], "still_changing_in_the_last_cycle": "175, 450 to 475 and 525 to 625 °C", "C left in broken ligands by its first dose": [0, 1.6, 5.6, 3.5, 0, 0, 0], "at_175_°C_where_the_cycles_give_no_growth": {"left_on_each_nm2": {"O*": 15, "Al(dmap)*": 2.5, "Cu*": 0.33, "dmap*": 0.17}, "most_limiting_step": "The face is still slowly filling with O, of which the doses remove less than they bring."}}, "optB88-vdW": {"outcomes": {"50 to 125 °C": "no growth of CuAl2, with solid Al2O3 favoured", "150 °C": "no growth of CuAl2, with solid AlN favoured", "175 to 300 °C": "no growth of CuAl2, with solid C favoured", "325 to 350 °C": "no growth of CuAl2, with solid C favoured; the co-reactant by itself, from the clean face, goes on depositing its own metal", "375 °C": "no growth of CuAl2, with solid Al2O3 favoured; the co-reactant by itself, from the clean face, goes on depositing its own metal", "400 to 425 °C": "the cycles deposit an excess of the co-reactant's metal, with solid Al2O3 favoured; the co-reactant by itself, from the clean face, goes on depositing its own metal", "450 to 475 °C": "the cycles deposit an excess of the co-reactant's metal, with solid AlN favoured; the co-reactant by itself, from the clean face, goes on depositing its own metal", "500 to 600 °C": "the cycles deposit an excess of the co-reactant's metal, off the film's composition, with solid AlN favoured; the co-reactant by itself, from the clean face, goes on depositing its own metal", "625 to 650 °C": "the cycles deposit an excess of the co-reactant's metal, off the film's composition, with solid Al2O3 favoured; the co-reactant by itself, from the clean face, goes on depositing its own metal"}, "°C": [100, 150, 200, 250, 300, 350, 400], "Cu in a cycle": [0, 0.01, 0, 0, 0, 0, 0], "Al in a cycle": [0, 0, 0, 0, 0, 0, 2.8], "Cu from the precursor alone, with no sink for its carbon": [0, 0.025, 0.01, 0, 0, 0, 0], "Cu from the precursor alone, if its residues can form solids, and its carbon graphite, with no barrier": [0, 0.025, 0.01, 0, 0, 0, 0], "atoms from Al(CH3)3 alone, in one dose after a long exposure of the clean face": [0, 0, 0, 0, 0.02, 0.65, 6.0], "still_changing_in_the_last_cycle": "175, 375 and 500 °C", "C left in broken ligands by its first dose": [0, 0, 3.3, 0, 0, 0.044, 0.02], "at_375_°C_where_the_cycles_give_no_growth": {"left_on_each_nm2": {"O*": 16, "Al*": 12, "N*": 0.07}, "most_limiting_step": "None was confirmed. Making Cu(dmap)2* → Cu(dmap)* + dmap* ten times faster both ways raises the growth a few cycles later from 3.2e-05 to 0.00023, the most of 19 tried that pile up no residue, but that gain fades. Over the last 20 of 200 more cycles the mean growth is 2.1e-05 with that haste, and 2.1e-06 without. No other step was followed so long."}}, "RPBE": {"outcomes": {"50 to 250 °C": "no growth of CuAl2, with solid Al2O3 favoured", "275 °C": "no growth of CuAl2, with solid C favoured", "300 to 525 °C": "no growth of CuAl2, with solid C favoured; the co-reactant by itself, from the clean face, goes on depositing its own metal", "550 °C": "no growth of CuAl2, with solid AlN favoured; the co-reactant by itself, from the clean face, goes on depositing its own metal", "575 to 650 °C": "no growth of CuAl2, with solid Al2O3 favoured; the co-reactant by itself, from the clean face, goes on depositing its own metal"}, "°C": [100, 150, 200, 250, 300, 350, 400], "Cu in a cycle": [0, 0, 0, 0, 0, 0, 0], "Al in a cycle": [0, 0, 0, 0, 0, 0, 0], "Cu from the precursor alone, with no sink for its carbon": [0, 0, 0, 0, 0, 0, 0], "Cu from the precursor alone, if its residues can form solids, and its carbon graphite, with no barrier": [0, 0, 0, 0, 0, 0, 0], "atoms from Al(CH3)3 alone, in one dose after a long exposure of the clean face": [0, 0, 0, 0.024, 0.26, 1.6, 2.2], "still_changing_in_the_last_cycle": "550 and 625 to 650 °C", "C left in broken ligands by its first dose": [0, 0, 0, 0, 0, 0, 0.0075], "at_400_°C_where_the_cycles_give_no_growth": {"left_on_each_nm2": {"O*": 11, "Al(dmap)*": 2.5, "Cu*": 1.1, "Al*": 0.96}, "most_limiting_step": "Al(CH3)3* → Al(CH3)2* + CH3*, in the dose and purge of Al(CH3)3. Its barrier on the bare face is 0.29 eV. Made ten times faster both ways, it raises the growth a few cycles later from 6.5e-05 to 0.00077, the most of 3 tried that pile up no residue. Over the last 20 of 200 more cycles the mean growth is 0.002 with that haste, and 5.2e-05 without."}}, "rev-vdW-DF2, if every adsorbate crowds every other": {"50 to 300 °C": "no growth of CuAl2, with solid Al2O3 favoured", "325 to 475 °C": "no growth of CuAl2, with solid Al2O3 favoured; the co-reactant by itself, from the clean face, goes on depositing its own metal", "500 to 650 °C": "no growth of CuAl2, with solid AlN favoured; the co-reactant by itself, from the clean face, goes on depositing its own metal"}}, "one_simulated_cycle": {"about": "Cycle 100 of rev-vdW-DF2's simulation at 300 °C, on each nm². Only the largest amounts are given.", "doses": [{"dose": "Cu(dmap)2", "gases_given_off_less_taken_up": {"Cu(dmap)2(g)": -0.85}, "left_after_its_purge": {"O*": 16, "Cu*": 4.5, "Al(dmap)*": 1.7}, "change_in_solids": {"Cu3Al(s)": 2.0, "Cu9Al4(s)": -0.92, "Cu(s)": 0.19}}, {"dose": "Al(CH3)3", "gases_given_off_less_taken_up": {"CH3(g)": 2.8, "Al(CH3)3(g)": -2.1, "Al(dmap)(CH3)2(g)": 1.7}, "left_after_its_purge": {"O*": 16, "Cu*": 1.5}, "change_in_solids": {"Cu3Al(s)": -2.0, "Cu9Al4(s)": 1.0, "Cu(s)": -0.19}}]}, "simulated_window_up_to_400_°C": {"rev-vdW-DF2": "none", "r²SCAN+rVV10": "none", "optB88-vdW": "none", "RPBE": "none", "agreement": "No functional has one.", "rev-vdW-DF2, if every adsorbate crowds every other": "none", "self-limited growth, without the window's other conditions": {"rev-vdW-DF2": "250 and 300 °C", "r²SCAN+rVV10": "200 to 275 °C", "optB88-vdW": "none", "RPBE": "none"}}}